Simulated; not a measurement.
{"formula": "YGaIrO6", "space_group": "P-31c", "property": "lattice thermal conductivity", "of": {"temperature_K": 600}, "method": {"name": "the phonons' Boltzmann equation with three-phonon, four-phonon and isotope scattering but none by spins, and wave-like tunnelling between branches, on forces from r²SCAN", "program": "The DFT code, phono3py 4.13 and FourPhonon 1.3, with our own scripts for the force constants", "known_error": "In our test of r²SCAN near 300 K on 44 crystals that are bonded in three dimensions, it lay typically 13% above single crystals' measured values and 50% above polycrystals', and one in ten was off by a factor of 2. None of those was a metal or a magnet, or held hydrogen."}, "notes": ["The crystal is taken as perfectly ordered, and any mixing of its elements on one kind of site, as in a solid solution, would usually lower the conductivity, and greatly if their masses differ widely.", "The conductivity is a mean over directions, for the perfect lattice as it is at 0 K, whether or not that survives to this temperature.", "The force constants were fitted to the forces in 40 randomly displaced supercells, with Born charges found by perturbation theory with PBEsol+U, on the crystal as relaxed in that, with a U of 2.5 eV on Ir.", "The strongest bonds set the cubic forces' share, which says little of a loosely held atom.", "The carriers' medians are weighted by the heat that each mode carries, and that of the free path needn't be the product of the other two. These medians follow whichever modes still carry the heat, so more scattering can raise them.", "Branches are counted from the lowest at each wavevector.", "The phonons' mesh has 405 wavevectors, and a listed mode's share of the heat is that of all its equivalent wavevectors together. The modes nearest Γ also stand for the longer waves that the mesh misses, so their shares, and those of the lowest frequencies, depend on the mesh.", "Tunnelling between branches is in the conductivity, and is left out of the shares of the heat and of the medians.", "The heat capacity and the diffusivity too are the vibrations' alone.", "Wavevectors q are in the reciprocal axes of the conventional cell.", "The values leave out spin–orbit coupling.", "The remaining notes are on the crystal's structure and ground state.", "The magnetic orders were compared without spin–orbit coupling, which is strong on Ir, and can change which is lowest.", "r²SCAN can choose the wrong magnetic order, or give one to a crystal that really has none."], "caution": "The crystal's structure or ground state is in some doubt; see the notes after the results.", "values": {"conductivity_W_per_m_K": 3.6, "conductivity_by_axis_W_per_m_K": {"a": 3.8, "b": 3.8, "c": 3.1}, "isotopically_pure_conductivity_W_per_m_K": 3.6, "conductivity_in_100_nm_grains_W_per_m_K": 2.8, "conductivity_by_axis_within_one_100_nm_grain_W_per_m_K": {"a": 3.0, "b": 3.0, "c": 2.4}, "frequency_below_which_heat_is_carried_in_100_nm_grains_cm-1": {"50%": 69, "90%": 171}, "percent_of_heat_by_the_lowest_three_branches_in_100_nm_grains": 62, "lattice_thermal_diffusivity_mm2_per_s": 1.1, "isochoric_heat_capacity_MJ_per_m3_K": 3.15, "heat_carriers": {"median_free_path_nm": 18, "median_speed_km_per_s": 2.8, "median_lifetime_ps": 6.0, "percent_of_heat_capacity_that_carries_half_the_heat": 0.84}, "frequency_below_which_heat_is_carried_cm-1": {"50%": 65, "90%": 139}, "percent_of_heat_by_frequency_cm-1": {"0 to 25": 5, "25 to 50": 25, "50 to 75": 34, "75 to 100": 17, "100 to 125": 7, "125 to 150": 3, "150 to 175": 2, "175 to 200": 1, "200 to 225": 1, "225 to 250": 1, "over 250": 5}, "percent_of_heat_by_branch": {"1": 24, "2": 20, "3": 24, "4": 6, "5": 8, "6": 4, "7 to 54": 13}, "modes_that_carry_the_most_heat": [{"branch": 3, "at": "q = (1/9, 0, 0)", "equivalent_wavevectors": 6, "frequency_cm-1": 54, "speed_km_per_s": 6.2, "lifetime_ps": 12, "percent_of_heat": 8.0}, {"branch": 1, "at": "q = (1/9, 0, 1/5)", "equivalent_wavevectors": 12, "frequency_cm-1": 31, "speed_km_per_s": 2.9, "lifetime_ps": 30, "percent_of_heat": 6.8}, {"branch": 3, "at": "q = (1/9, 0, 1/5)", "equivalent_wavevectors": 12, "frequency_cm-1": 65, "speed_km_per_s": 5.7, "lifetime_ps": 7.2, "percent_of_heat": 6.3}, {"branch": 3, "at": "q = (0, 0, 1/5)", "equivalent_wavevectors": 2, "frequency_cm-1": 36, "speed_km_per_s": 5.0, "lifetime_ps": 34, "percent_of_heat": 4.2}, {"branch": 2, "at": "q = (1/9, 0, 1/5)", "equivalent_wavevectors": 12, "frequency_cm-1": 34, "speed_km_per_s": 3.4, "lifetime_ps": 13, "percent_of_heat": 4.1}, {"branch": 1, "at": "q = (1/9, 0, 0)", "equivalent_wavevectors": 6, "frequency_cm-1": 23, "speed_km_per_s": 2.6, "lifetime_ps": 25, "percent_of_heat": 2.9}, {"branch": 2, "at": "q = (1/9, 0, 0)", "equivalent_wavevectors": 6, "frequency_cm-1": 31, "speed_km_per_s": 3.7, "lifetime_ps": 12, "percent_of_heat": 2.9}, {"branch": 1, "at": "q = (1/9, 0, 2/5)", "equivalent_wavevectors": 12, "frequency_cm-1": 44, "speed_km_per_s": 2.5, "lifetime_ps": 12, "percent_of_heat": 1.7}], "heat_capacity_weighted_anharmonic_linewidth_percent_of_frequency": 4.0, "cubic_forces_at_classical_thermal_displacements_percent_of_harmonic": 21, "four_phonon_percent_of_heat_carrying_phonons_scattering": 6, "tunnelling_percent_of_conductivity": 13}, "structure": {"cell": {"a": 5.103, "c": 9.691}, "sites": [["Y", "2b", 0, 0, 0], ["Ga", "2c", "1/3", "2/3", 0.25], ["Ir", "2d", "2/3", "1/3", 0.25], ["O", "12i", 0.0074, 0.364, 0.6407]], "relaxed_in": "r²SCAN", "starting_structure": "a calculated one from the Alexandria database"}, "ground_state": {"method": "r²SCAN", "program": "dft", "energy_above_hull_meV_per_atom": 34, "magnetic_order": "antiferromagnetic", "kind_of_order_is_decided_in_this_method": false}, "notes_on_the_results": {"notes": ["The forces are those of the antiferromagnetic state that was calculated, at 0 K. Its spins then have less symmetry than the crystal, so the fit averages the force constants over their domains, and misses the harmonic forces by 1.2%. Heat that the spins carry is left out, and so is their scattering of phonons. That scattering would lower the lattice's part, above all where the spins are disordered. In our test at 300 K, MnF₂, MnO and MnTe, and NiO and Fe₂O₃ with a U, came out at 0.7 to 1.4 times their measured conductivities, but Cr₂O₃ at 3.4 times.", "The conductivity would be 6% higher without four-phonon scattering, and 1% higher in the relaxation-time approximation.", "Our own correction for the longest sound waves, which phono3py's mesh samples poorly, gives 13% of the conductivity.", "The grains' walls are taken to scatter every phonon. The conductivity in grains includes 0.45 W/(m K) of tunnelling, which was calculated again with the walls' scattering added to the modes' widths. The values by axis within one grain include tunnelling.", "Tunnelling isn't calculated again for the mean values without four-phonon scattering and with one isotope of each element, but is held at 0.45 W/(m K).", "By the fitted force constants, the lowest optical mode at Γ is 89 cm⁻¹, moving the atoms mostly perpendicular to c, with 55% of its kinetic energy on Ir, 24% on O and 21% on Ga; and the lowest mode of the waves that double the cell, at M, is 51 cm⁻¹, with 44% of its kinetic energy on Y, 33% on Ir, 12% on Ga and 11% on O. A mode can be low because its atoms are heavy, so these shares needn't show which atom is held most loosely.", "A separate calculation of its harmonic spectrum, by frozen waves, found no imaginary mode at its own wavevectors.", "The remaining notes are on the crystal's structure and ground state.", "The magnetic order is undecided, since the states that were compared may fill their orbitals differently.", "Without a U, the gap in r²SCAN of a compound with moments on an open d shell can be several times too narrow."]}, "run_times": {"this_property": ["Drawing of randomly displaced supercells: 3 s on 4 vCPUs (AMD EPYC).", "r²SCAN single point, 44 runs (spin-polarised): from 38 s (144 atoms, 4 k-points) to 4.1 min (180 atoms, 9 k-points) on 16 vCPUs, summing to 56 min.", "PBEsol+U single point, 6 runs (36 atoms, 24 k-points, spin-polarised): 29 to 56 s each on 4 vCPUs (AMD EPYC), summing to 4.5 min.", "PBEsol+U single point, 2 runs (36 atoms, spin-polarised): 21 s (90 k-points) and 26 s (96 k-points) on 16 vCPUs (AMD EPYC).", "PBEsol+U search for the lowest filling of the orbitals (36 atoms, 6 k-points, spin-polarised, light settings): 11 s on 4 vCPUs (AMD EPYC).", "PBEsol+U relaxation (36 atoms, 54 k-points, spin-polarised, 5 steps): 38 s on 16 vCPUs (AMD EPYC).", "PBEsol+U single point with band energies, 2 runs (36 atoms, 90 k-points, spin-polarised): 40 s (bands at 36 k-points) and 74 s (bands at 122 k-points) on 16 vCPUs (AMD EPYC).", "PBEsol+U DFPT permittivity and Born charges with their ground state (36 atoms, 90 k-points, further k-points of its own for the field's response, spin-polarised): 7.1 min on 16 vCPUs (AMD EPYC).", "phono3py and FourPhonon, phonon Boltzmann transport with three-phonon scattering and randomly sampled four-phonon processes, after a fit of force constants to given forces (18 atoms, 405 three-phonon q-points): 3.8 min on 16 vCPUs (Intel Xeon).", "Together these used 19 vCPU-hours."]}}